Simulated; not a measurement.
{"formula": "Ag2MgAlS4", "space_group": "I-4", "property": "relaxed structure and formation energy", "method": {"name": "r²SCAN", "program": "dft", "known_error": "On compounds other than oxides and halides in our tests, it missed measured formation enthalpies by 0.06 eV per atom and volumes by 1.6% on average. Its competing phases and elements may have used any of our builds. Put on one zero, their energies agreed within 0.13 meV per atom in nine of ten, but about one magnetic run in fifty ended in another state."}, "notes": ["A learned potential took the relaxation's first steps, and DFT finished it. No distortion of lower symmetry was looked for, except any that an order of spins or orbitals brings, so the crystal may be unstable against one.", "The hull is built from a list of measured and predicted phases of these elements, in the same method. Most of those were relaxed by a learned potential and then loosely by DFT, which in a few left the potential's cell as it was.", "In our tests the cohesive energies of 22 transition metals missed by 0.4 eV per atom on average, and a compound carries its elements' errors in proportion.", "The states at the Fermi level are averaged over about 0.1 eV.", "A label such as Ag1 counts that element's sites, in the structure's order.", "Our list of phases has no other structure of this formula, so none was compared."], "caution": "Some of these results are doubtful; see the notes after them.", "structure": {"cell": {"a": 5.706, "c": 10.873}, "sites": [["Ag", "2a", 0, 0, 0], ["Ag", "2c", 0, 0.5, 0.25], ["Mg", "2b", 0, 0, 0.5], ["Al", "2d", 0, 0.5, 0.75], ["S", "8g", 0.2241, 0.2649, 0.6322]], "relaxed_in": "r²SCAN", "before_relaxation": {"source": "a calculated one from the Alexandria database", "space_group": "I-4", "cell": {"a": 5.733, "c": 10.989}, "sites": [["Ag", "2a", 0, 0, 0], ["Ag", "2c", 0, 0.5, 0.25], ["Mg", "2b", 0, 0, 0.5], ["Al", "2d", 0, 0.5, 0.75], ["S", "8g", 0.2242, 0.2651, 0.6321]]}}, "values": {"formation_energy_eV_per_atom": -0.81, "energy_above_hull_meV_per_atom": 91, "cohesive_energy_eV_per_atom": 3.67, "band_gap_eV": 0.0, "states_at_fermi_level_per_eV_per_atom": 0.54, "unenhanced_sommerfeld_coefficient_mJ_per_K2_per_mol_of_atoms": 1.27, "density_g_per_cm3": 3.71, "volume_Å3_per_atom": 22.12, "magnetic_order": "ferromagnetic", "kind_of_order_is_decided_in_this_method": true, "net_moment_μB_per_formula_unit": 0.93, "dimensions_of_bonding": 3, "is_polar": false, "nearest_neighbours_Å": {"Al–S": 2.25, "Mg–S": 2.45, "Ag–S": 2.52}, "neighbours": {"Ag1": "4 S at 2.52 Å [AgS₄ tetrahedron]", "Ag2": "4 S at 2.53 Å [AgS₄ tetrahedron, angles 105 to 119°]", "Mg": "4 S at 2.45 Å [MgS₄ tetrahedron]", "Al": "4 S at 2.25 Å [AlS₄ tetrahedron]", "S": "1 Al at 2.25 Å, 1 Mg at 2.45 Å and 2 Ag at 2.52 and 2.53 Å"}, "shortest_distances_of_other_pairs_Å": {"Ag–Ag": 3.94, "Ag–Mg": 3.94, "Ag–Al": 3.94, "Mg–Al": 3.94}, "lowest_mixture_of_other_formulas": [{"formula": "AgAlS2", "space_group": "I-42d", "share_of_atoms": 0.5, "formation_energy_eV_per_atom": -0.913, "structure_is_from": "the Materials Project"}, {"formula": "MgS", "space_group": "Fm-3m", "share_of_atoms": 0.25, "formation_energy_eV_per_atom": -1.677, "structure_is_from": "the Materials Project"}, {"formula": "AgS2", "space_group": "Pa-3", "share_of_atoms": 0.125, "formation_energy_eV_per_atom": -0.08, "structure_is_by_analogy": true}, {"formula": "Ag2S", "space_group": "Cmcm", "share_of_atoms": 0.125, "formation_energy_eV_per_atom": -0.125, "structure_is_from": "the Materials Project"}], "energy_above_that_mixture_meV_per_atom": 91}, "notes_on_the_results": {"notes": ["Through its 4 S, each Ag shares corners with 4 Ag (Ag–S–Ag 103°), 4 Mg and 4 Al. Through its 4 S, Mg shares corners with 8 Ag and 4 Al. Through its 4 S, Al shares corners with 8 Ag and 4 Mg.", "The formation energy is relative to fcc Ag, hcp Mg, fcc Al and orthorhombic S₈.", "DFT often gives a metal weak moments that the real one lacks, so this one's may not be real."]}, "run_times": {"relaxation_and_ground_state": ["The learned potential PET-MAD, first guess at the structure, which DFT may not use (8 atoms): 15 s on 4 vCPUs (AMD EPYC).", "r²SCAN single point, 8 runs (8 atoms): from 5 s to 12 s (both of those: 75 k-points, spin-polarised, light settings) on 4 vCPUs (AMD EPYC), summing to 65 s.", "r²SCAN single point, 4 runs (spin-polarised): from 11 s (8 atoms, 576 k-points) to 22 s (16 atoms, 100 k-points, light settings) on 16 vCPUs (AMD EPYC), summing to 64 s.", "r²SCAN relaxation, 2 runs (8 atoms): 11 s (576 k-points, 4 steps) and 16 s (245 k-points, spin-polarised, 5 steps) on 16 vCPUs (AMD EPYC).", "r²SCAN single point with band energies, 2 runs (8 atoms, 576 k-points, spin-polarised): 11 s (bands at 3 k-points) and 25 s (bands at 168 k-points) on 16 vCPUs (AMD EPYC).", "Together these used 39 vCPU-minutes."]}}